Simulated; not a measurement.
{"formula": "InGa2Al2", "space_group": "C2/m", "property": "optical response and colour of a metal", "method": {"name": "r²SCAN", "program": "dft", "known_error": "In our tests on 21 metals, its reflectance near 633 nm missed the measured one by 4 percentage points in the median, but by 19 to 28 in copper, TiN and AuAl₂, and in an earlier test by 38 in VN."}, "notes": ["The spectrum is that of independent particles, without local fields or spin–orbit coupling. The free electrons' damping isn't calculated, but taken as 0.1 eV. The transitions between bands are smeared by 0.1 eV, and their lifetimes, which would smooth peaks and dips, are left out.", "A reflectance is a flat surface's at normal incidence, and the colour is that of its mirror reflection in daylight. They and ε are means over polarisations. The film is free-standing and has that mean ε, and the sunlight is AM1.5G. The sphere is far smaller than the wavelength, and a value for a range is a mean over photon energy.", "The lowest plasmon is taken as the first energy at which ε₁ rises through zero with an ε₂ under 2, or under 5 if that zero is sharp. The strongest peak of energy loss can lie far higher. Over 8 eV ε₁ often grazes zero, so the plasmon can be many eV wide, and another zero could have counted. Its energy hasn't been tested against measurement."], "values": {"unscreened_plasma_energy_of_free_electrons_eV": 6.46, "least_unscreened_plasma_energy_over_polarisations_eV": 5.23, "polarisation_of_plasmon_and_onset": "in the direction in which the crystal conducts best", "lowest_plasmon_eV": 13.33, "interband_onset_eV": null, "reflectance_percent": {"450 nm": 80, "550 nm": 79, "633 nm": 78, "650 nm": 78}, "permittivity_at_633_nm": {"ε1": -31, "ε2": 53}, "interband_ε2": {"0.5 eV": 61, "0.75 eV": 63, "1 eV": 69, "1.25 eV": 64, "1.5 eV": 60, "2 eV": 49, "3 eV": 15, "5 eV": 2.4}, "plasmonic_quality_−ε1/ε2_at_633_nm": 0.58, "colour_CIELAB": {"L*": 91, "a*": 0, "b*": -1, "C*": 1}, "sunlight_absorbed_by_an_opaque_piece_percent": 24, "daylight_through_a_10_nm_film_percent": 7, "width_of_hyperbolic_range_eV": 0.0, "absorption_of_a_small_sphere_in_water_um2_per_um3": {"400 to 700 nm": 5.2, "700 to 1350 nm": 2.0}, "mean_interband_ε2_from_800_to_2500_nm": 64}, "structure": {"cell": {"a": 5.783, "b": 6.331, "c": 6.145, "beta": 117.33}, "sites": [["In", "2a", 0, 0, 0], ["Ga", "4i", 0.4318, 0, 0.7773], ["Al", "4h", 0, 0.2204, 0.5]], "relaxed_in": "r²SCAN", "starting_structure": "a calculated one from the Alexandria database"}, "ground_state": {"method": "r²SCAN", "program": "dft", "energy_above_hull_meV_per_atom": 67, "magnetic_order": "none"}, "notes_on_the_results": {"notes": ["The free electrons' plasma energy is 6.46 eV (8.0 at 12° from a, 5.9 along b and 5.2 at 15° from c). The plasmon is given for light polarised in the direction in which the crystal conducts best. With the transitions between bands, the lowest plasmon lies at 13.33 eV, where that polarisation's ε₁ rises through zero and ε₂, with the free electrons' part, is 0.08.", "Up to 8 eV, the mean ε₂ of the transitions between bands has a local peak of 69 at 1.0 eV. For light polarised in the direction in which the crystal conducts best, the ε₂ of the transitions between bands is already over 1 at 0.3 eV, the lowest energy that is looked at, so no onset is given. A clear window, in which it stays under 1 just above the plasmon, is looked for only where the plasmon lies under 5 eV.", "At 633 nm, depending on the polarisation, the reflectance runs from 76 to 82%, a contrast of 6 points.", "The absorption of a small sphere of it in water has no strong, clear peak between 0.5 and 5 eV, but rises to 45 μm² per μm³ by 5 eV. The sphere's plasmon needs ε₁ near −3.5 and a small ε₂.", "From 0.63 eV to 1.74 eV, ε₁ is negative for one polarisation and positive for another. But to count as hyperbolic it has to be larger in size than ε₂ in both, and no such range is 0.05 eV wide. Within that stretch it comes nearest at 1.52 eV, where ε is −44 + 59i nearly perpendicular to the bc plane and 22 + 59i at 7° from c."]}, "run_times": {"this_property": ["r²SCAN single point with independent-particle optics (5 atoms, 600 k-points, 150-point k-mesh for the optics, 54 bands, k·p interpolation between the k-points): 2.8 min on 4 vCPUs (AMD EPYC)."]}}